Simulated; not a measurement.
{"formula": "Ba4Mn2O7", "space_group": "Cmce", "property": "dielectric response", "method": {"name": "r²SCAN+U (U = 1.7 eV on Mn) finite displacements for the vibrations and the Born charges, by forces and Berry phases, and HSE06 perturbation theory for the electronic permittivity, at 0 K, in its magnetic order", "program": "dft", "known_error": "In our tests of this method on magnetic insulators in which HSE06 gave a value, most of them with a U, the electronic permittivity was typically 5% from the measured one (12 crystals, whose mean errors reached 10%), and the static one typically 7% (15, many measured at room temperature, whose mean errors reached 21%)."}, "notes": ["Perturbation theory here doesn't take r²SCAN with spin, so the electronic permittivity is HSE06's, on the same structure.", "The indices and the reflectance, at normal incidence, hold well below the gap and above the vibrations, and the polarisability is by Clausius and Mossotti's relation. A single permittivity is a mean over directions, and the single index and the reflectance follow from the mean electronic permittivity. The principal indices are listed lowest first, and the birefringence is their spread.", "Tensors have x along a and y in the plane of a and b, and a Born tensor is that of the atom at its site's listed position, with a row for each direction of the field. An element's sites are numbered in the structure's order.", "The listed frequencies are harmonic, at Γ and transverse, with each degenerate set given once. Stability away from Γ wasn't calculated.", "The remaining notes are on the crystal's structure and ground state.", "In our tests on oxides, the gap in r²SCAN with a U missed measured ones by 0.5 eV on average, and was about as often too wide as too narrow.", "r²SCAN+U can choose the wrong magnetic order, or give one to a crystal that really has none."], "values": {"static_permittivity": 15.4, "electronic_permittivity": 4.37, "ionic_permittivity": 11.1, "refractive_index": 2.09, "principal_refractive_indices": [2.083, 2.091, 2.1], "birefringence": 0.016, "reflectance_below_the_gap": 0.125, "electronic_polarisability_Å3_per_formula_unit": 26.8, "static_permittivity_tensor": [[13.9, 0, 0], [0, 16.2, 0], [0, 0, 16.2]], "electronic_permittivity_tensor": [[4.41, 0, 0], [0, 4.34, 0], [0, 0, 4.37]], "born_charges_e": [{"site": "Ba", "mean": 2.74, "tensor": [[2.81, 0.09, -0.19], [-0.01, 2.69, 0.29], [-0.16, 0.11, 2.74]]}, {"site": "Mn", "mean": 2.92, "tensor": [[3.21, 0, 0], [0, 2.8, -1.07], [0, -1.22, 2.74]]}, {"site": "O1", "mean": -2.79, "tensor": [[-1.59, 0, 0], [0, -3.2, 1.22], [0, 1.7, -3.59]]}, {"site": "O2", "mean": -2.15, "tensor": [[-1.5, 0, 0], [0, -2.69, -0.57], [0, -0.48, -2.26]]}, {"site": "O3", "mean": -2.43, "tensor": [[-3.27, 0.06, -0.05], [0.01, -1.94, 0.05], [-0.3, 0.04, -2.08]]}], "infrared_active_frequencies_cm-1": [79, 104, 110, 112, 123, 126, 148, 153, 176, 185, 189, 206, 223, 224, 231, 247, 323, 329, 338, 353, 389, 402, 415, 418, 431, 433, 488, 531, 572, 601], "permittivity_that_each_adds": [0.0, 0.0, 0.0, 0.0, 0.01, 0.33, 2.37, 2.49, 1.67, 0.0, 0.25, 0.02, 0.07, 0.01, 0.03, 0.01, 0.78, 0.91, 0.18, 0.07, 0.01, 0.01, 0.02, 0.34, 0.0, 0.88, 0.32, 0.16, 0.12, 0.01], "other_optical_frequencies_cm-1": [67, 72, 82, 88, 94, 94, 95, 97, 101, 111, 113, 119, 124, 132, 148, 163, 167, 184, 192, 196, 200, 212, 214, 219, 234, 243, 255, 271, 273, 290, 305, 360, 369, 371, 375, 387, 404, 415, 437, 445, 449, 466, 477, 537, 613], "highest_polar_longitudinal_frequency_cm-1": 631}, "structure": {"cell": {"a": 13.134, "b": 5.714, "c": 11.303}, "sites": [["Ba", "16g", 0.1457, 0.2384, 0.1271], ["Mn", "8f", 0, 0.2398, 0.8714], ["O", "4a", 0, 0, 0], ["O", "8f", 0, 0.0011, 0.2672], ["O", "16g", 0.148, 0.2354, 0.384]], "relaxed_in": "r²SCAN+U (U = 1.7 eV on Mn)", "starting_structure": "a guess, made by putting other elements into another crystal's structure, and relaxing or resizing it with learned potentials"}, "ground_state": {"method": "r²SCAN+U", "program": "dft", "energy_above_hull_meV_per_atom": 0, "magnetic_order": "antiferromagnetic"}, "notes_on_the_results": {"notes": ["Of the 11.1 that the ions add to the mean permittivity, 2.49 comes from the vibration at 153 cm⁻¹ (kinetic energy 39% O, 33% Mn and 28% Ba), 2.37 from that at 148 cm⁻¹ (36% Ba, 36% O and 29% Mn) and 1.67 from that at 176 cm⁻¹ (51% O, 27% Mn and 22% Ba). The lowest vibration that adds 0.1 or more is at 126 cm⁻¹ (82% Ba and 10% O), and adds 0.33. The polar vibrations' mean frequency, weighted by what each adds and taken over inverse squares, is 184 cm⁻¹.", "The lowest optical vibration's kinetic energy is 82% Ba, and the highest one's 91% O.", "The structure's symmetry forbids piezoelectricity.", "For comparison, the crystal was relaxed again and calculated wholly in PBEsol, with a U of 3.9 eV on Mn. Its volume there is 2.3% smaller. Its gap on the k-mesh is then 2.09 eV. That gives a mean electronic permittivity of 5.27 and a static one of 17.0, with the lowest vibration at 66 cm⁻¹. That relaxation, and any run in PBEsol with phonons or Berry phases, count in this record's times, but not in its values."]}, "run_times": {"this_property": ["r²SCAN+U finite-difference Γ-point phonons with their ground state (26 atoms, 40 k-points, spin-polarised): 16 min on 16 vCPUs (Intel Xeon).", "r²SCAN+U single point with Berry-phase polarisation, 23 runs (26 atoms, 75 k-points, spin-polarised): 20 to 70 s each on 16 vCPUs, summing to 16 min.", "HSE06 single point (26 atoms, 12 k-points, spin-polarised): 4.4 min on 16 vCPUs (AMD EPYC).", "HSE06 DFPT permittivity and Born charges with their ground state (26 atoms, 12 k-points, further k-points of its own for the field's response, spin-polarised): 13 min on 32 vCPUs (Intel Xeon).", "PBEsol+U single point, 2 runs (26 atoms, 24 k-points, spin-polarised): 27 to 38 s each on 4 vCPUs (AMD EPYC).", "PBEsol+U single point (26 atoms, 120 k-points, spin-polarised): 47 s on 16 vCPUs (AMD EPYC).", "PBEsol+U search for the lowest filling of the orbitals (26 atoms, 12 k-points, spin-polarised, light settings): 22 s on 4 vCPUs (AMD EPYC).", "PBEsol+U relaxation (26 atoms, 24 k-points, spin-polarised, 5 steps): 21 s on 16 vCPUs (AMD EPYC).", "PBEsol+U single point with band energies, 2 runs (26 atoms, 120 k-points, spin-polarised): 29 s (bands at 13 k-points) and 46 s (bands at 50 k-points) on 16 vCPUs (AMD EPYC).", "PBEsol+U DFPT Γ-point phonons, permittivity and Born charges with their ground state (26 atoms, 48 k-points, further k-points of its own for the field's response, spin-polarised): 4.2 min on 16 vCPUs (AMD EPYC).", "Together these used 19 vCPU-hours."]}}